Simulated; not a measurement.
{"formula": "NiRh3Ga", "space_group": "Cmcm", "property": "magnetic moments under pressure", "method": {"name": "r²SCAN, from cells of slightly less and more volume with the shape and atoms relaxed, at 0 K", "program": "dft", "known_error": "In our tests of r²SCAN on three strongly magnetic metals, the net moment's fall with pressure was within 12% of the measured one in two of them, but three times too small in YFe₂, and in 29 crystals whose d ln m/d ln V was 1 or more, another meta-GGA found no magnetic order in half, and typically differed by a factor of two in the rest."}, "notes": ["The remaining notes are on the crystal's structure and ground state.", "r²SCAN can give a metal moments that are too large, or that the real one lacks, and can choose the wrong order."], "caution": "The crystal's structure or ground state is in some doubt; see the notes after the results.", "values": {"log_moment_slope_with_log_volume": 3.74, "hydrostatic_bulk_modulus_GPa": 228}, "structure": {"cell": {"a": 3.89, "b": 17.378, "c": 3.884}, "sites": [["Ni", "4c", 0, 0.152, 0.25], ["Rh", "4c", 0, 0.5548, 0.25], ["Rh", "4c", 0, 0.7504, 0.25], ["Rh", "4c", 0, 0.9472, 0.25], ["Ga", "4c", 0, 0.3479, 0.25]], "relaxed_in": "r²SCAN", "starting_structure": "a calculated one from the Alexandria database"}, "ground_state": {"method": "r²SCAN", "program": "dft", "energy_above_hull_meV_per_atom": 68, "magnetic_order": "ferromagnetic", "kind_of_order_is_decided_in_this_method": false}, "notes_on_the_results": {"notes": ["With 2% less and more volume (steps of 0.02 in ln V), and the shape and atoms relaxed, in the same magnetic order, the pressure changes by +4.80 and −4.33 GPa, which is a bulk modulus of 228 GPa. Each 1% of volume changes a by 0.32%, b by 0.36% and c by 0.32%.", "The integral of the spin density's size, which is 0.31 μB per atom, changes by −6.87% when squeezed and by +8.11% when stretched, so d ln m/d ln V is 3.74. The net moment changes by −0.095 and +0.116 μB per formula unit.", "The remaining notes are on the crystal's structure and ground state.", "The magnetic order is undecided, since the lowest states are too close to rank with confidence."]}, "run_times": {"this_property": ["r²SCAN relaxation in a fixed cell, 6 runs (10 atoms, 720 k-points, spin-polarised): from 16 s (2 steps) to 90 s (3 steps) on 16 vCPUs, summing to 5.0 min."]}}